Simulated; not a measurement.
{"formula": "Cd2(SO4)(OH)2", "space_group": "C2/c", "property": "lattice thermal conductivity", "of": {"temperature_K": 600}, "method": {"name": "the phonons' Boltzmann equation with three-phonon, four-phonon and isotope scattering, and wave-like tunnelling between branches, on forces from r²SCAN", "program": "The DFT code, phono3py 4.13 and FourPhonon 1.3, with our own scripts for the force constants", "known_error": "In our tests near 300 K, some in PBEsol, crystals that were too anharmonic for this method or had imaginary modes came out at 0.3 to 4 times the measured value."}, "notes": ["The crystal is taken as perfectly ordered, and any mixing of its elements on one kind of site, as in a solid solution, would usually lower the conductivity, and greatly if their masses differ widely.", "An element's sites are numbered in the order in which the structure lists them.", "Wavevectors q are in the reciprocal axes of the conventional cell.", "The remaining notes are on the crystal's structure and ground state.", "The gap in r²SCAN is typically 20 to 30% too narrow, by our tests."], "caution": "Some of these results are doubtful; see the notes after them.", "values": {"conductivity_W_per_m_K": null}, "structure": {"cell": {"a": 11.602, "b": 7.753, "c": 6.485, "beta": 116.74}, "sites": [["Cd", "8f", 0.2487, 0.0974, 0.1866], ["H", "8f", 0.0904, 0.1398, 0.6931], ["S", "4e", 0, 0.3132, 0.25], ["O", "8f", 0.0417, 0.2056, 0.108], ["O", "8f", 0.1093, 0.4248, 0.4058], ["O", "8f", 0.1816, 0.1335, 0.7995]], "relaxed_in": "r²SCAN", "starting_structure": "a calculated one from the Materials Project"}, "ground_state": {"method": "r²SCAN", "program": "dft", "energy_above_hull_meV_per_atom": 0, "magnetic_order": "none"}, "notes_on_the_results": {"notes": ["The conductivity isn't settled, since the calculation gives its phonons a mean width of 26.1% of their frequencies, counting none as over 100%, which is too wide for the method, whose limit is 8%. That width may be the method's error, since the crystal has stiff bonds, with phonons up to 3671 cm⁻¹, and where such bonds swing, as in a molecular ion, this method can overstate four-phonon scattering. Without four-phonon scattering, whose calculated rates are unsure once they are so high, the mean width would be 5.5%. The fitted force constants give no imaginary phonon.", "The solution itself came to 1.16 W/(m K), as a mean over directions. That and the figures below may be far off, and count as no values. In our tests, crystals that were too anharmonic mostly came out at 0.4 to 0.9 times their measured conductivities, but CuI at 4 times. The force constants were fitted to the forces in 70 randomly displaced supercells, with Born charges found by perturbation theory with r²SCAN.", "By direction, the solution came to 1.31 W/(m K) along a, 0.87 along b and 1.00 along c, and its principal values are 0.87, 0.93 and 1.68. The lowest lies along b.", "The heat capacity is 2.88 MJ/(m³ K). In displacements as large as classical thermal motion's, the cubic forces are 22% of the harmonic ones. The strongest bonds set that figure, which says little of a loosely held atom. Over all the modes, most of which carry little heat, the phonons' widths are on average 26.1% of their frequencies, and would be 5.5% without four-phonon scattering. Four-phonon collisions make 41% of the scattering of those that carry the heat.", "Half of the heat is carried by phonons below 40 cm⁻¹, and nine tenths below 175, in a spectrum that reaches 3671 and whose widest gap runs from 1172 to 3649. Half is carried by free paths of over 8.6 nm, in modes that hold 0.32% of the heat capacity. Half is carried by phonons that are faster than 2.2 km/s, and half by those that live longer than 3.3 ps. These medians follow whichever modes still carry the heat, so more scattering can raise them.", "By frequency, in steps of 50 cm⁻¹ from zero, the shares of the heat are 69, 14, 5, 2, 1, 1 and 3%, with 5% above 350. By branch, counted from the lowest at each wavevector, the first 6 carry 22, 34, 19, 1, 2 and 1%, and the other 60 together 21%.", "These are the 8 modes with the largest shares of the heat on this mesh of 210 wavevectors, each with its number of equivalent wavevectors, its frequency, speed and lifetime, and their joint share: branch 2 at q = (0, 0, 1/7), ×2, 21 cm⁻¹, 2.5 km/s, 20 ps, 8.5%; branch 3 at q = (0, 1/5, 0), ×2, 40 cm⁻¹, 4.4 km/s, 4.1 ps, 6.0%; branch 3 at q = (0, 0, 1/7), ×2, 40 cm⁻¹, 4.5 km/s, 3.5 ps, 4.8%; branch 3 at q = (1/3, 0, −1/7), ×2, 47 cm⁻¹, 4.4 km/s, 2.3 ps, 3.8%; branch 2 at q = (0, 1/5, 1/7), ×4, 31 cm⁻¹, 2.5 km/s, 4.1 ps, 3.2%; branch 2 at q = (1/3, 1/5, 0), ×4, 35 cm⁻¹, 2.4 km/s, 3.8 ps, 3.0%; branch 1 at q = (1/3, 1/5, −1/7), ×4, 27 cm⁻¹, 1.9 km/s, 5.3 ps, 2.8%; branch 1 at q = (0, 0, 1/7), ×2, 18 cm⁻¹, 2.2 km/s, 8.6 ps, 2.8%. The modes nearest Γ also stand for the longer waves that the mesh misses, so their shares, and those of the lowest frequencies, depend on the mesh. The four-phonon rates are sampled at random, so the lifetime and share of a mode that is scattered mostly that way can be far off.", "It would be 43% higher without four-phonon scattering, the same with one isotope of each element, and the same by relaxation times. Tunnelling between modes gives 70% of it, or 0.81 W/(m K), which is left out of the shares of the heat above. Our own correction for the longest sound waves, which phono3py's mesh samples poorly, gives 7% of the conductivity. In grains of 100 nm, whose walls scatter every phonon, it is 1.12 W/(m K), or 97% as much. That includes 0.81 W/(m K) of tunnelling, which was calculated again with the walls' scattering added to the modes' widths. Of the heat in those grains, tunnelling aside, half is carried below 40 cm⁻¹ and nine tenths below 217, and the lowest three branches carry 73%. With tunnelling, the conductivity within such a grain is 1.28 W/(m K) along a, 0.85 along b and 0.95 along c. Tunnelling isn't calculated again for the mean values without four-phonon scattering and with one isotope of each element, but is held at 0.81 W/(m K).", "By the fitted force constants, the lowest optical mode at Γ is 62 cm⁻¹, with 79% of its kinetic energy on Cd and 14% on O (10% on O1); and the lowest mode of the waves that double the cell, at the zone-boundary point q = (1, 0, 0), is 45 cm⁻¹, with 84% of its kinetic energy on Cd and 15% on O. A mode can be low because its atoms are heavy, so these shares needn't show which atom is held most loosely.", "At 600 K its phonons are strongly damped. Heat then also shifts their frequencies, which is left out, and can change the value by a third or more. The widths and the four-phonon share may be too high, and the conductivity too low, since the crystal has stiff bonds, with phonons up to 3671 cm⁻¹, and where such bonds swing, as in a molecular ion, this method can overstate four-phonon scattering. Hydrogen's zero-point motion is large, and its effect on the force constants is left out. In our test, r²SCAN gave LiH 1.5 times its measured conductivity, and NaH 3 times a pressed pellet's.", "A separate calculation of its harmonic spectrum, by frozen waves, found no imaginary mode at its own wavevectors."]}, "run_times": {"this_property": ["Drawing of randomly displaced supercells: 2 s on 4 vCPUs (AMD EPYC).", "r²SCAN single point, 60 runs: from 7 s (88 atoms, 4 k-points) to 29 s (110 atoms, 9 k-points) on 16 vCPUs (AMD EPYC), summing to 12 min.", "r²SCAN single point, 14 runs: from 14 s to 25 s (both of those: 66 atoms, 4 k-points) on 4 vCPUs (AMD EPYC), summing to 4.5 min.", "r²SCAN DFPT permittivity and Born charges with their ground state (22 atoms, 36 k-points, further k-points of its own for the field's response): 24 s on 16 vCPUs (AMD EPYC).", "phono3py and FourPhonon, phonon Boltzmann transport with three-phonon scattering and randomly sampled four-phonon processes, after a fit of force constants to given forces (22 atoms, 210 three-phonon q-points): 4.2 min on 16 vCPUs (AMD EPYC).", "Together these used 4.8 vCPU-hours."]}}